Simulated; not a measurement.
{"film": "amorphous InGaZnO₄", "defect": "one added H", "method": "Plane-wave PAW DFT in VASP 6.6.1, with the potentials In_d, Ga_d_GW, Zn, O and H, at 450 eV, in a periodic amorphous cell of about 72 metal atoms, made self-consistent at the one k-point (¼, ¼, ¼). Each run begins with a rough one in PBEsol, which in a charged cell gives a BRMIX warning, as it starts from neutral atoms. Every run is a single point at a structure that r²SCAN relaxed in our DFT code, in a cell that a learned potential had quenched. A defect's structure is a minimum from a search about one site. It needn't be the lowest there, nor its charge the stable one. The cell has one defect for about 100 O, and a uniform background cancels any charge. Its O are matched to the perfect film's by the least movement, which also names any vacant site, and a distance from the defect is from the nearest of that site and its H. r²SCAN and LAK are meta-GGAs, and HSE06 is a screened hybrid. A hyperfine coupling, as ESR or ENDOR sees it, is between the cell's one unpaired electron and a nucleus, with the atoms at rest, scalar relativity and no spin–orbit coupling. It has an isotropic (Fermi contact) part and a dipolar one, and its principal values include both. The core's polarisation is included for O, and left out for the metals. The nuclear g-factors are 5.586 for ¹H, −0.758 for ¹⁷O, 1.231 for ¹¹⁵In, 1.344 for ⁶⁹Ga and 0.350 for ⁶⁷Zn, from PySCF's table. An atom's spin is that within its own sphere, so the atoms' spins add up to less than one, and H's small sphere holds only about 37% of a neutral H atom's. The spread is the share of the atoms over which the spin lies, by the participation ratio of their spins' sizes. The pattern's standard deviation is that in field of all the ESR lines together, resolved splittings included, from the couplings of all the cell's In, Ga and H, taken as those isotopes, over all directions, at a g of 2 and in a much greater field. It isn't one line's width, and where one nucleus gives most of it, ESR may see separate lines. In, Ga and Zn count as bonded to O within 2.65, 2.35 and 2.5 Å, and to H within 2.45, 2.2 and 2.25, and H to O within 1.3.", "film's_making": "The film is modelled by 8 cubic, periodic and stoichiometric cells of 168 atoms, with no surface and no hydrogen of their own. A learned potential cooled each from a melt, at 10 K/ps from 1,900 to 700 K, at no pressure. r²SCAN relaxed the cells to zero pressure, though a cube keeps a shear stress of about 1 GPa, and aged them: it put a vacancy (neutral, and +2) or a proton at each O, or a hydride beside each metal atom, relaxed, undid that and relaxed again, and kept any form that was over 0.04 eV lower with no O–O or metal–metal bond. A wider search can still find lower ones. A sputtered or ALD film isn't made so, and its structure may differ.", "known_errors": "Such a form is almost never the stable one, and many sites have none. Of about 2,100, 99% lay over the mean of the two neighbouring charges in HSE06, and a neutral H atom by 1.7 to 3.2 eV. In eight small radicals in r²SCAN, each element's largest principal values were on average within 3% of those of PySCF with all electrons. In another, whose spin lies in a p orbital of O, r²SCAN's isotropic part there was 50% too large, and HSE06's 4%. At a Zn with spin in its d shell, the core's term that is left out can exceed the isotropic coupling. In six defects' cells in r²SCAN, four k-points moved the largest isotropic coupling by at most 3%, though in three the gap closed, so a larger cell, which wasn't tried, might not hold the electron so. LAK's and HSE06's values are at r²SCAN's structure, and would differ at their own. No second code has repeated a film.", "lab_check": "Against the largest principal values at ten nuclei, of interstitial Zn in ZnSe, H in CaF₂, muonium in MgO and the radicals ZnH, GaO and InO, HSE06's median miss was 5%, with eight within 30%, which passes our bars of 15% and three quarters. r²SCAN's was 5%, and LAK's 6%. But the only Ga and In among them, in GaO and InO, were 46 and 68% too small in HSE06, 30 and 44% in r²SCAN, and 10 and 12% in LAK. We found no measured coupling of a vacancy, or in a film.", "series": "Hyperfine couplings: added H atoms in amorphous InGaZnO₄", "cell": {"name": "cell 2, site 83", "atoms_with_no_defect": "In24 Ga24 Zn24 O96", "side_Å": 12.93, "film's_density_g/cm³": 5.84}, "charge": "0", "hydrogen_is": "H on metal", "about_this_form": ["This form is a minimum in r²SCAN, but not in HSE06. Relaxing it in HSE06 in our DFT code led to another structure, with a move of 2.0 Å and a formation energy about 2.6 eV lower, whose highest electron lies in the conduction band. All values here, HSE06's included, are at r²SCAN's structure."], "electrons": "one fewer than O²⁻, OH⁻, H⁻ and H₂ need, as with a neutral H atom or a hole on O", "spin's_spread": {"r²SCAN": 0.027, "LAK": 0.027, "HSE06": 0.024}, "atom_with_the_most_spin_in_its_sphere": {"r²SCAN": "H 168", "LAK": "H 168", "HSE06": "H 168"}, "nuclei,_which_are_any_H_and_the_atoms_with_the_most_spin_or_contact_density": [{"nucleus": "¹H of atom 168", "neighbours_(and_how_many_O_each_metal_has)": "Zn at 1.98 Å (4 O); nearest O at 2.37 and 2.39 Å", "spin_in_s,_p_and_d": {"r²SCAN": "0.294 0.001 0.000", "LAK": "0.296 0.001 0.000", "HSE06": "0.309 0.000 0.000"}, "isotropic_coupling_MHz": {"r²SCAN": 1131, "LAK": 1131, "HSE06": 1171}, "principal_values_MHz": {"r²SCAN": [1129, 1132, 1133], "LAK": [1128, 1132, 1133], "HSE06": [1169, 1171, 1173]}}, {"nucleus": "¹⁷O of atom 145", "neighbours_(and_how_many_O_each_metal_has)": "Ga at 1.84 Å (4 O), Zn at 1.88 Å (4 O), In at 2.16 Å (6 O)", "from_the_defect_Å": 2.37, "in_the_perfect_film": "Ga at 1.83 Å (4 O), Zn at 1.87 Å (4 O), In at 2.18 Å (6 O)", "moved_from_there_Å": 0.17, "spin_in_s,_p_and_d": {"r²SCAN": "0.004 0.099 0.000", "LAK": "0.004 0.108 0.000", "HSE06": "0.004 0.094 0.000"}, "isotropic_coupling_MHz": {"r²SCAN": -31.8, "HSE06": -29.3}, "principal_values_MHz": {"r²SCAN": [-12.2, -12.6, -70.7], "LAK": [-16.9, -17.4, -76.6], "HSE06": [-10.5, -10.9, -66.4]}}, {"nucleus": "¹⁷O of atom 159", "neighbours_(and_how_many_O_each_metal_has)": "Ga at 1.85 Å (4 O), Zn at 1.94 Å (4 O), Zn at 1.98 Å (4 O)", "from_the_defect_Å": 2.39, "in_the_perfect_film": "Ga at 1.84 Å (4 O), Zn at 1.95 Å (4 O), Zn at 1.97 Å (4 O)", "moved_from_there_Å": 0.05, "spin_in_s,_p_and_d": {"r²SCAN": "0.003 0.049 0.000", "LAK": "0.003 0.052 0.000", "HSE06": "0.003 0.046 0.000"}, "isotropic_coupling_MHz": {"r²SCAN": -21.3, "LAK": -23.7, "HSE06": -21.0}, "principal_values_MHz": {"r²SCAN": [-11.1, -11.6, -41.2], "LAK": [-13.6, -14.2, -43.2], "HSE06": [-11.3, -11.8, -39.8]}}, {"nucleus": "⁶⁷Zn of atom 57", "neighbours": "O at 1.88, 1.92, 1.96 and 2.02 Å; H at 1.98 Å; nearest metal Zn at 3.04 Å", "from_the_defect_Å": 1.98, "in_the_perfect_film": "O at 1.87, 1.90, 1.97 and 2.00 Å; nearest metal Zn at 2.97 Å", "moved_from_there_Å": 0.09, "spin_in_s,_p_and_d": {"r²SCAN": "-0.011 -0.006 0.053", "LAK": "-0.012 -0.008 0.058", "HSE06": "-0.010 -0.004 0.042"}, "isotropic_coupling_MHz": {"r²SCAN": -49.4, "LAK": -49.6, "HSE06": -44.7}, "principal_values_MHz": {"r²SCAN": [-39.2, -48.9, -60.3], "LAK": [-38.6, -48.8, -61.3], "HSE06": [-35.5, -45.0, -53.6]}}, {"nucleus": "⁶⁹Ga of atom 34", "neighbours": "O at 1.84, 1.85, 1.88 and 1.89 Å; nearest metal Ga at 3.06 Å", "from_the_defect_Å": 2.32, "in_the_perfect_film": "O at 1.83, 1.84, 1.87 and 1.90 Å; nearest metal Ga at 3.01 Å", "moved_from_there_Å": 0.02, "spin_in_s,_p_and_d": {"r²SCAN": "-0.004 -0.005 0.001", "LAK": "-0.004 -0.006 0.000", "HSE06": "-0.004 -0.005 0.001"}, "isotropic_coupling_MHz": {"r²SCAN": -64.3, "LAK": -64.3, "HSE06": -63.9}, "principal_values_MHz": {"r²SCAN": [-62.8, -64.4, -65.7], "LAK": [-62.5, -64.5, -65.8], "HSE06": [-62.4, -64.0, -65.2]}}, {"nucleus": "⁶⁹Ga of atom 42", "neighbours": "O at 1.83, 1.86, 1.86 and 1.87 Å; nearest metal Zn at 2.81 Å", "from_the_defect_Å": 2.53, "in_the_perfect_film": "O at 1.85, 1.85, 1.85 and 1.86 Å; nearest metal Zn at 2.82 Å", "moved_from_there_Å": 0.05, "spin_in_s,_p_and_d": {"r²SCAN": "-0.002 -0.003 0.001", "LAK": "-0.002 -0.003 0.001", "HSE06": "-0.002 -0.002 0.001"}, "isotropic_coupling_MHz": {"r²SCAN": -29.3, "LAK": -31.5, "HSE06": -30.1}, "principal_values_MHz": {"r²SCAN": [-28.2, -29.5, -30.3], "LAK": [-30.3, -31.6, -32.6], "HSE06": [-28.7, -30.5, -31.1]}}, {"nucleus": "⁶⁷Zn of atom 63", "neighbours": "O at 1.91, 2.10, 2.13, 2.16 and 2.18 Å; nearest metal Ga at 2.81 Å", "from_the_defect_Å": 2.59, "in_the_perfect_film": "O at 1.90, 2.11, 2.12, 2.14 and 2.18 Å; nearest metal Ga at 2.82 Å", "moved_from_there_Å": 0.04, "spin_in_s,_p_and_d": {"r²SCAN": "-0.002 -0.002 0.003", "LAK": "-0.002 -0.002 0.003", "HSE06": "-0.002 -0.002 0.003"}, "isotropic_coupling_MHz": {"r²SCAN": -10.0, "LAK": -9.2, "HSE06": -9.2}, "principal_values_MHz": {"r²SCAN": [-9.3, -9.9, -10.7], "LAK": [-8.6, -9.1, -9.9], "HSE06": [-8.6, -9.2, -9.9]}}], "ESR_pattern's_standard_deviation_mT": {"whole": {"r²SCAN": 20.7, "LAK": 20.7, "HSE06": 21.3}, "without_the_nucleus_that_adds_most": {"r²SCAN": 4.3, "LAK": 4.4, "HSE06": 3.8}}, "run_times": ["r²SCAN single point with spin, and hyperfine couplings, in VASP (169 atoms): 2,168 s on 16 vCPUs (Intel Xeon).", "LAK single point with spin, and hyperfine couplings, in VASP (169 atoms): 3,093 s on 16 vCPUs (Intel Xeon).", "HSE06 single point with spin, and hyperfine couplings, in VASP (169 atoms): 3,556 s on 32 vCPUs (AMD EPYC)."]}